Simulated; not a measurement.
{"formula": "WSb2O6", "space_group": "P2_1", "property": "electric field gradients and quadrupole couplings", "method": {"name": "r²SCAN", "program": "dft", "known_error": "In our tests on 74 crystals, 83 quadrupole couplings of various elements lay typically 10% from the measured ones, and within 25% four times in five, though small ones can be far off."}, "notes": ["The gradients are for atoms at rest. Vzz is the tensor's principal value of largest size. A coupling is the size of eQVzz/h, for the isotope's tabulated quadrupole moment Q (Stone, IAEA, INDC(NDS)-0833, 2021). A site's number counts its element's sites in the structure's order.", "Spin–orbit coupling is left out, which can move the gradients at and beside W and Sb. In our tests it moved some heavy elements' by next to nothing, and Bi's in Bi₂Se₃ by over half.", "We haven't compared a gradient at W with measurement, so the known error doesn't cover it.", "The remaining notes are on the crystal's structure and ground state.", "The gap in r²SCAN is typically 20 to 30% too narrow, by our tests."], "caution": "Some of these results are doubtful; see the notes after them.", "structure": {"cell": {"a": 5.578, "b": 4.989, "c": 9.289, "beta": 96.79}, "sites": [["W", "2a", 0.2432, 0, 0.4904], ["Sb", "2a", 0.1155, 0.5091, 0.1679], ["Sb", "2a", 0.3862, 0.4025, 0.8311], ["O", "2a", 0.0331, 0.6838, 0.5588], ["O", "2a", 0.1108, 0.2736, 0.9338], ["O", "2a", 0.2337, 0.8064, 0.3153], ["O", "2a", 0.2699, 0.096, 0.6877], ["O", "2a", 0.3861, 0.6452, 0.0618], ["O", "2a", 0.463, 0.2372, 0.443]], "relaxed_in": "r²SCAN", "starting_structure": "a calculated one from the Materials Project"}, "values": {"sites": {"W": {"Vzz_1e21_V_per_m2": -25.9, "asymmetry": 0.87}, "Sb1": {"Vzz_1e21_V_per_m2": -38.3, "asymmetry": 0.36, "Vzz_axis": "at 44° to its shortest bond (to O)", "isotope": "121Sb", "quadrupole_coupling_size_MHz": 503, "highest_NQR_line_MHz": 147}, "Sb2": {"Vzz_1e21_V_per_m2": -36.9, "asymmetry": 0.41, "Vzz_axis": "at 46° to its shortest bond (to O)", "isotope": "121Sb", "quadrupole_coupling_size_MHz": 485, "highest_NQR_line_MHz": 141}, "O1": {"Vzz_1e21_V_per_m2": 3.38, "asymmetry": 0.31, "isotope": "17O", "quadrupole_coupling_size_MHz": 2.09, "highest_NQR_line_MHz": 0.617}, "O2": {"Vzz_1e21_V_per_m2": -8.46, "asymmetry": 0.84, "isotope": "17O", "quadrupole_coupling_size_MHz": 5.23, "highest_NQR_line_MHz": 1.42}, "O3": {"Vzz_1e21_V_per_m2": 5.31, "asymmetry": 0.51, "isotope": "17O", "quadrupole_coupling_size_MHz": 3.29, "highest_NQR_line_MHz": 0.942}, "O4": {"Vzz_1e21_V_per_m2": 6.71, "asymmetry": 0.35, "isotope": "17O", "quadrupole_coupling_size_MHz": 4.15, "highest_NQR_line_MHz": 1.22}, "O5": {"Vzz_1e21_V_per_m2": -8.61, "asymmetry": 0.74, "isotope": "17O", "quadrupole_coupling_size_MHz": 5.33, "highest_NQR_line_MHz": 1.47}, "O6": {"Vzz_1e21_V_per_m2": 2.72, "asymmetry": 0.43, "isotope": "17O", "quadrupole_coupling_size_MHz": 1.68, "highest_NQR_line_MHz": 0.489}}}, "ground_state": {"method": "r²SCAN", "program": "dft", "energy_above_hull_meV_per_atom": 0, "magnetic_order": "none"}, "notes_on_the_results": {"notes": ["By Löwdin's projections, Sb1's p orbital along the axis of Vzz holds 0.82 electrons, and the two across it 0.50 each on average; Sb2's p orbital along the axis of Vzz holds 0.81 electrons, and the two across it 0.50 each on average. These counts move charge from anions to cations, so they compare only between sites with like neighbours, and to about 0.03 electron. In our tests such counts followed large changes of a gradient, but not always those of about 10%.", "Where the asymmetry is near 1, Vzz's sign and axis say little."]}, "run_times": {"this_property": ["r²SCAN single point with electric field gradients (18 atoms, 150 k-points): 14 s on 16 vCPUs (AMD EPYC).", "r²SCAN single point (18 atoms, 150 k-points): 16 s on 16 vCPUs (AMD EPYC).", "Together these used 8.0 vCPU-minutes."]}}